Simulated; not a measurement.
{"formula": "Na2CrSbTe4", "space_group": "P2/m", "property": "Bader charges", "method": {"name": "r²SCAN+rVV10, with Bader's analysis of the density", "program": "our DFT code", "known_error": "In our tests on over 100 crystals, our DFT code's and VASP's mean charges of an element differed by 0.01 e in the median, and by about 0.3 e at most, in perchlorates, where our DFT code's match a calculation with all the electrons."}, "notes": ["Sites are numbered by element in the order of the structure's list, and are given only where an element's atoms differ by 0.05 e or more.", "A Bader charge is not an oxidation state: in a salt it's usually smaller, and in an alloy it also counts how the atoms share the space.", "Our own script averages the atoms' charges, and gives any maximum of the density on a bond between two like atoms of a non-metal or metalloid to those atoms.", "The values leave out spin–orbit coupling.", "The remaining notes are on the crystal's structure and ground state.", "r²SCAN+rVV10 can choose the wrong magnetic order, or give one to a crystal that really has none."], "caution": "The crystal's structure or ground state is in some doubt; see the notes after the results.", "structure": {"cell": {"a": 7.307, "b": 4.209, "c": 7.822, "beta": 107.98}, "sites": [["Na", "1a", 0, 0, 0], ["Na", "1e", 0.5, 0.5, 0], ["Cr", "1f", 0, 0.5, 0.5], ["Sb", "1g", 0.5, 0, 0.5], ["Te", "2m", 0.2149, 0, 0.71], ["Te", "2n", 0.2355, 0.5, 0.2759]], "relaxed_in": "r²SCAN+rVV10", "starting_structure": "a calculated one from the Alexandria database"}, "values": {"mean_charges_e": {"Na": 0.84, "Cr": 1.08, "Sb": 0.71, "Te": -0.87}, "charges_of_unlike_sites_e": {"Te1": -0.9, "Te2": -0.84}, "mean_basin_volumes_Å3": {"Na": 10.3, "Cr": 13.0, "Sb": 23.9, "Te": 42.8}}, "ground_state": {"method": "r²SCAN+rVV10", "program": "our DFT code", "energy_above_hull_meV_per_atom": 37, "magnetic_order": "ferromagnetic", "kind_of_order_is_decided_in_this_method": false}, "notes_on_the_results": {"notes": ["The remaining notes are on the crystal's structure and ground state.", "The magnetic order is undecided, since the lowest states are too close to rank with confidence.", "The gap depends on the order: in r²SCAN+rVV10 and on the same k-points, another state, with opposed spins and no net moment, has a gap of 0.39 eV.", "Calculated moments can open a gap as narrow as this crystal's in one that is really a metal, as r²SCAN's do in TaSe₂, though a real gap may also be wider."]}, "run_times": {"this_property": ["Our DFT code, r²SCAN+rVV10 single point with Bader charges (8 atoms, 432 k-points, spin-polarised): 27 s on 16 vCPUs (AMD EPYC)."]}}